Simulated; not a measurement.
{"formula": "Na2CeNpTe4", "space_group": "P2/m", "property": "refractive index and optical absorption", "method": {"name": "r²SCAN+rVV10 by independent particles, moved to HSE06's gap, without excitons, local fields, phonons or spin–orbit coupling", "program": "dft", "known_error": "We have no test on magnets, and in our tests on 54 other crystals with direct gaps over 1.2 eV, it missed the refractive index measured below the gap by 3% on average."}, "notes": ["Spin–orbit coupling, which is left out, splits a partly filled f shell, and may change the gap and this spectrum markedly.", "The onsets share the error of HSE06's gap. We have no test on such magnets, and in our tests on four magnetic dioxides of actinides HSE06 missed the measured gap by 0.3 eV on average.", "Coordinates of k are in the reciprocal axes of the conventional cell.", "The remaining notes are on the crystal's structure and ground state.", "r²SCAN leaves the 4f electron of trivalent Ce at the Fermi level, which can make an insulator a metal. A partly filled 4f shell has several states in r²SCAN, and a calculation can end in one that is up to 0.1 eV per atom above the lowest.", "A partly filled 5f shell has several states in r²SCAN, and a calculation can end in one that is up to 0.1 eV per atom above the lowest, with another gap and another ranking of the magnetic orders.", "The ground state's moments on neptunium are the spins alone, without the orbital moments that spin–orbit coupling brings. The real moments on neptunium, and their order, may be quite different, or they may vanish.", "With spin–orbit coupling a gap in r²SCAN+rVV10 is usually too narrow, so it needn't be nearer the real one than the gap without.", "r²SCAN+rVV10 can choose the wrong magnetic order, or give one to a crystal that really has none."], "caution": "The crystal's structure or ground state is in some doubt; see the notes after the results.", "structure": {"cell": {"a": 7.884, "b": 4.539, "c": 7.85, "beta": 109.44}, "sites": [["Na", "1a", 0, 0, 0], ["Na", "1e", 0.5, 0.5, 0], ["Ce", "1f", 0, 0.5, 0.5], ["Np", "1g", 0.5, 0, 0.5], ["Te", "2m", 0.2503, 0, 0.7431], ["Te", "2n", 0.2546, 0.5, 0.2578]], "relaxed_in": "r²SCAN+rVV10", "starting_structure": "a calculated one from the Alexandria database"}, "values": {"refractive_index_at_long_wavelengths": 2.6, "electronic_permittivity": 6.78, "refractive_index_at_589_nm": 3.2, "refractive_index_at_589_nm_by_polarisation": {"perpendicular to the ab plane": 2.75, "along b": 3.17, "along a": 3.63}, "birefringence_at_long_wavelengths": 0.261, "birefringence_at_589_nm": 0.878, "abbe_number": null, "onset_of_direct_absorption_at_1_per_μm_eV": 1.65, "onset_above_band_gap_eV": 0.2, "onset_of_direct_absorption_at_10_per_μm_eV": 2.15, "direct_absorption_at_589_nm_per_μm": 7.2, "efficiency_of_an_ideal_solar_cell_0.5_μm_thick_by_direct_absorption_percent": 22.8}, "ground_state": {"method": "r²SCAN+rVV10", "program": "dft", "energy_above_hull_meV_per_atom": 0, "magnetic_order": "ferromagnetic", "kind_of_order_is_decided_in_this_method": false}, "notes_on_the_results": {"notes": ["Every transition is moved up by 0.67 eV, which makes the least direct gap 1.49 eV, as in HSE06. The band gap in HSE06 is 1.46 eV, and without phonons nothing is absorbed between the two.", "The transition across r²SCAN+rVV10's least direct gap, at the zone-boundary point k = (0.5, 0.5, −0.5), is weak: its Kane energy 2|p|²/m is 0.01 eV, as a mean over polarisations. The first transition at that point whose mean Kane energy is 1 eV or more lies 0.50 eV higher.", "Some polarisation reaches 1 per μm at 1.59 eV, and at 2.00 eV all of them do, a spread of 0.41 eV. The first polarisation lies nearly perpendicular to the bc plane and the last nearly perpendicular to the ab plane, 73° apart. In between, the strongest absorption falls back to 1.2 per μm, at 1.84 eV.", "Up to 8 eV, the mean ε₂, smoothed by 0.1 eV, has peaks of 3.0 at 2.3 eV, 8.0 at 3.8 eV and 10 at 6.0 eV.", "Light of 589 nm lies above the direct gap, so the index there is the real part of a complex one, which we haven't tested and which can change fast with the wavelength. The mean index doesn't rise from 656 nm to 486, where it is 2.96 and 2.86, so it has no Abbe number.", "Sunlight (AM1.5G) offers 30.6 mA/cm² above the band gap of 1.46 eV, of which a film 500 nm thick on a mirror, with no reflection at its front, absorbs 21.5. With only the radiative loss of a perfect absorber with that gap, a film's efficiency would be 22.8%.", "In a magnet one shift for all transitions is crude, and those within an ion's own shell, which colour many such crystals, are missing. With Np, spin–orbit coupling could lower the edge by anything from almost nothing to about 1.2 eV, and no value from this spectrum is corrected for that. If p, d or f levels of Np and Te form a band edge, spin–orbit coupling mixes them, which can brighten a weak or forbidden transition, though not one that parity forbids, and can shrink the spread between polarisations. r²SCAN+rVV10 misplaces the f levels of Ce and Np, so the transitions from or to them are unreliable.", "The remaining notes are on the crystal's structure and ground state.", "The magnetic order is undecided, since the states that were compared may fill their orbitals differently.", "Beside the open 4f shell of trivalent Ce, the gap in r²SCAN+rVV10 usually opens at the 4f levels, and one of this size was typically a third of HSE06's in our tests."]}, "run_times": {"this_property": ["HSE06 single point with band energies, 2 runs (8 atoms, 45 k-points, bands at 8 k-points, spin-polarised): 9.5 to 20 min each on 16 vCPUs (Intel Xeon).", "PBEsol+U single point, 2 runs (8 atoms, 12 k-points, spin-polarised): 16 s to 2.8 min each on 4 vCPUs (Intel Xeon).", "PBEsol+U search for the lowest filling of the orbitals (8 atoms, 12 k-points, spin-polarised, light settings): 91 s on 4 vCPUs (Intel Xeon).", "r²SCAN+rVV10 single point with independent-particle optics, 2 runs (8 atoms, 128 k-points, spin-polarised): 5.7 min (1 k-point for the optics, 38 empty bands) and 8.2 min (70 empty bands, k·p interpolation between the k-points) on 16 vCPUs.", "Together these used 12 vCPU-hours."]}}